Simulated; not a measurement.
{"formula": "RaPb2P2", "space_group": "R-3m", "property": "refractive index and optical absorption", "method": {"name": "r²SCAN with spin–orbit coupling, by independent particles, with the shift that would give HSE06's gap without the coupling, and without excitons, local fields or phonons", "program": "dft"}, "notes": ["Optical spectrum by independent particles, in the DFT code with r²SCAN and spin–orbit coupling, on the structure that r²SCAN+rVV10 relaxed, without excitons, local fields or phonons. Each transition is smeared by 0.1 eV, which limits how well an onset is placed.", "The remaining notes are on the crystal's structure and ground state.", "Nearly all the compounds of Ra from which the hull is built are copies of like elements' compounds, so a missing competing phase is likelier than usual.", "The ground state's two gaps alone don't show whether spin–orbit coupling has inverted the bands.", "Without spin–orbit coupling, the gap in r²SCAN+rVV10 of a compound of Pb, Bi or Po can be far wider than the real one, as it is in PbTe and Bi₂Te₃.", "With spin–orbit coupling a gap in r²SCAN+rVV10 is usually too narrow, unless the bands are inverted, so it needn't be nearer the real one than the gap without."], "caution": "Some of these results are doubtful; see the notes after them.", "structure": {"cell": {"a": 4.289, "c": 29.086}, "sites": [["Ra", "3a", 0, 0, 0], ["Pb", "6c", 0, 0, 0.2131], ["P", "6c", 0, 0, 0.4075]], "relaxed_in": "r²SCAN+rVV10", "starting_structure": "a guess, made by putting other elements into another crystal's structure, with its cell estimated from like compounds, by learned potentials and a fit to DFT's volumes"}, "values": {"refractive_index_at_589_nm": null, "onset_of_direct_absorption_at_1_per_μm_eV": null}, "ground_state": {"method": "r²SCAN+rVV10", "program": "dft", "energy_above_hull_meV_per_atom": 0, "magnetic_order": "none"}, "notes_on_the_results": {"notes": ["Since the unshifted direct gap with the coupling is so narrow, none of the figures in these notes is given as a value.", "Every transition is moved up by 0.14 eV, which without the coupling would make the least direct gap 0.41 eV, as in HSE06. The coupling narrows r²SCAN's least direct gap by 0.19 eV, to 0.08 eV, which the shift makes 0.22 eV. It narrows r²SCAN's band gap by 0.19 eV, and the same change turns the 0.41 eV in HSE06 into 0.22 eV.", "Averaged over polarisations, absorption reaches 1 per μm (10⁴ cm⁻¹) at 0.59 eV, which is 0.37 eV above the band gap of 0.22 eV, and 10 per μm at 1.45 eV. At 589 nm (2.10 eV) it is 23 per μm. Direct absorption that is under 1 per μm, but can still matter in a thick piece, begins at the least direct gap of 0.22 eV.", "Some polarisation reaches 1 per μm at 0.56 eV, and at 0.68 eV all of them do, a spread of 0.11 eV. By axis, it is first reached at 0.56 eV across c and 0.68 eV along c.", "Up to 7 eV, the mean ε₂, smoothed by 0.1 eV, has a peak of 23 at 3.5 eV.", "With the ions held, the mean permittivity is 16.04 in the static limit, for a long-wave index of 4.01 and a birefringence of 0.325. At 589 nm the mean refractive index is 4.40 (4.66 across c and 3.83 along c), with a birefringence of 0.833. That photon's energy lies above the direct gap, so the index there is the real part of a complex one, and can change fast with the wavelength. The mean index rises by 0.3387 from 656 to 486 nm, for an Abbe number of 10.0, which doesn't count, since the crystal absorbs at or near those wavelengths.", "Sunlight (AM1.5G) offers 69.0 mA/cm² above the band gap of 0.22 eV, of which a film 500 nm thick on a mirror, with no reflection at its front, absorbs 62.5. With only the radiative loss of a perfect absorber with that gap, the film's efficiency would be 1.8%.", "Without the coupling, by the same functional and shift, absorption would reach 1 per μm at 0.97 eV, which is 0.56 eV above its band gap of 0.41 eV; at 589 nm the absorption would be 17 per μm and the index 4.42; the film's efficiency would be 7.9%.", "Local fields would lower the index and the absorption most for light polarised perpendicular to its layers. The shift exceeds the unshifted direct gap with the coupling, so the strength of the absorption near the edge is uncertain. With the coupling the unshifted direct gap is under 0.15 eV. In this sum one k-point at so narrow a gap stands for its whole cell of the mesh, or is missed, so the absorption near the edge and the permittivity can be out several times over."], "on_the_method": {"known_error": "Our tests don't cover a spectrum that fails its checks."}}, "run_times": {"this_property": ["r²SCAN single point, 2 runs (5 atoms): 7 s (64 k-points) and 14 s (338 k-points) on 4 vCPUs (Intel Xeon).", "r²SCAN single point with band energies, 2 runs (5 atoms, 196 k-points): 11 s (bands at 3 k-points) and 34 s (bands at 88 k-points) on 4 vCPUs (Intel Xeon).", "HSE06 single point with band energies, 2 runs (5 atoms, 100 k-points): 17 s (bands at 3 k-points) and 18 s (bands at 2 k-points) on 16 vCPUs.", "r²SCAN+SOC single point with band energies (5 atoms, 100 k-points, with a search for the band edges over many further k-points): 31 s on 16 vCPUs (Intel Xeon).", "r²SCAN+SOC ground state and band symmetries (5 atoms, 6×6×6 k-mesh): 11 s on 16 vCPUs (AMD EPYC).", "r²SCAN+SOC single point with independent-particle optics (5 atoms, 256 k-points, 16,384-point k-mesh for the optics, 66 empty bands): 10 min on 32 vCPUs (AMD EPYC).", "r²SCAN single point with independent-particle optics (5 atoms, 256 k-points, 16,384-point k-mesh for the optics, 33 empty bands): 3.1 min on 16 vCPUs (Intel Xeon).", "r²SCAN single point with independent-particle optics (5 atoms, 256 k-points, 33 empty bands, k·p interpolation between the k-points): 3.4 min on 4 vCPUs (AMD EPYC).", "Together these used 6.8 vCPU-hours."]}}